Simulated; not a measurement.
{"formula": "LaYMo2O8", "space_group": "I-4", "property": "magnetic ground state among collinear orders", "method": {"name": "r²SCAN+U (U = 2.7 eV on Mo)", "program": "dft", "known_error": "On oxides and halides with a U in our tests, it told rightly whether a magnet has a net moment or is an antiferromagnet in 158 of 184, missed measured ordered moments by 0.3 μB on average, and gave an order to 10 of 11 that really have none. Its competing phases and elements may have used any of our builds. Put on one zero, their energies agreed within 0.13 meV per atom in nine of ten, but about one magnetic run in fifty ended in another state."}, "notes": ["The moments are spins alone, and a site's is that within a sphere whose radius is about 0.4 of its atom's shortest bond. That holds only a third to three quarters of a 4d or 5d ion's spin.", "A label such as Mo1 counts that element's sites, in the structure's order.", "The gap in r²SCAN+U may be too narrow, but a U on Mo or W can also open a gap in a crystal that is really a metal.", "A U can give moments to a compound with one d electron that really has none, as it does the metal SrVO₃, and VO₂, whose ions really pair."], "caution": "Some of these results are doubtful; see the notes after them.", "structure": {"cell": {"a": 5.304, "c": 11.351}, "sites": [["La", "2a", 0, 0, 0], ["Y", "2c", 0, 0.5, 0.25], ["Mo", "2b", 0, 0, 0.5], ["Mo", "2d", 0, 0.5, 0.75], ["O", "8g", 0.1529, 0.2577, 0.4166], ["O", "8g", 0.1742, 0.7509, 0.8281]], "relaxed_in": "r²SCAN+U (U = 2.7 eV on Mo)", "starting_structure": "a calculated one from the Alexandria database"}, "values": {"magnetic_order": "antiferromagnetic", "kind_of_order_is_decided_in_this_method": true, "net_moment_μB_per_formula_unit": 0.0, "site_moments_μB": {"Mo1": [0.47, -0.47], "Mo2": [0.46, -0.46]}, "list_of_orders": [{"order": "the ground state's order (spins opposed in 1/4 of the Mo1–Mo2 pairs at 3.88 Å, half of the Mo1–Mo1 pairs at 5.30 Å and 3/4 of the Mo1–Mo2 pairs at 6.57 Å)", "energy_meV_per_magnetic_atom": -0.5}, {"order": "parallel spins", "energy_meV_per_magnetic_atom": 0}, {"order": "spins opposed in 3/4 of the Mo1–Mo2 pairs at 3.88 Å, half of the Mo1–Mo1 pairs at 5.30 Å and 1/4 of the Mo1–Mo2 pairs at 6.57 Å", "energy_meV_per_magnetic_atom": 1.2}, {"order": "spins opposed in all of the Mo1–Mo2 pairs at 3.88 Å, none of the Mo1–Mo1 pairs at 5.30 Å and all of the Mo1–Mo2 pairs at 6.57 Å", "energy_meV_per_magnetic_atom": 2.8}]}, "ground_state": {"method": "r²SCAN+U", "program": "dft", "energy_above_hull_meV_per_atom": 35}, "notes_on_the_results": {"notes": ["By their coarse meshes of k-points, the list's energies can be several meV off.", "Spins are opposed in 1/4 of the Mo1–Mo2 pairs at 3.88 Å and in half of the Mo1–Mo1 pairs at 5.30 Å. The spins form (101) layers 1.2 to 3.6 Å apart, two up and two down.", "This is the lowest state found from nine collinear starts. The list's distances and energies, per Mo, are from rougher runs with fewer k-points, on the structure relaxed from parallel spins. With the full k-points, and relaxed only where that promised a gain, this state lies 0.5 meV per Mo below parallel spins. Relaxing this order promised next to no gain, so its structure is the one to which the parallel start relaxed. The list leaves out further states, from +1.3 up.", "The electrons with a U may settle in several states, and this is the lowest that a search found in this cell."]}}